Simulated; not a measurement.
{"formula": "K3ErV2O8", "space_group": "P-3m1", "property": "Bader charges", "method": {"name": "r²SCAN, with Bader's analysis of the density", "program": "our DFT code", "known_error": "In our tests on ten compounds of lanthanides with 4f in the core, our DFT code's charge on the lanthanide was 0.03 to 0.08 e higher than VASP's, and no other element's differed by more."}, "notes": ["Sites are numbered by element in the order of the structure's list, and are given only where an element's atoms differ by 0.05 e or more.", "A Bader charge is not an oxidation state: in a salt it's usually smaller, and in an alloy it also counts how the atoms share the space.", "Our own script averages the atoms' charges, and gives any maximum of the density on a bond between two like atoms of a non-metal or metalloid to those atoms.", "The remaining notes are on the crystal's structure and ground state.", "Er is calculated as trivalent, with its 4f electrons held in the core, so their moment and levels are left out. Its PAW file is pslibrary's, regenerated with an added f projector that was set by agreement with VASP.", "The gap in r²SCAN is usually too narrow, but the 4f levels that are left out, above all Pr's and Tb's, can really lie inside a wide gap, and make the real one narrower still."], "structure": {"cell": {"a": 5.888, "c": 7.501}, "sites": [["K", "1a", 0, 0, 0], ["K", "2d", "1/3", "2/3", 0.3181], ["Er", "1b", 0, 0, 0.5], ["V", "2d", "1/3", "2/3", 0.759], ["O", "2d", "1/3", "2/3", 0.9782], ["O", "6i", 0.1743, 0.8257, 0.6769]], "relaxed_in": "r²SCAN", "starting_structure": "a calculated one from the Open Quantum Materials Database"}, "values": {"mean_charges_e": {"K": 0.87, "Er": 2.24, "V": 2.24, "O": -1.17}, "charges_of_unlike_sites_e": {"O1": -1.02, "O2": -1.21}, "mean_basin_volumes_Å3": {"K": 19.4, "Er": 12.6, "V": 7.5, "O": 17.4}}, "ground_state": {"method": "r²SCAN", "program": "our DFT code", "energy_above_hull_meV_per_atom": 0, "magnetic_order_without_4f_moments": "none"}, "run_times": {"this_property": ["Our DFT code, r²SCAN single point with Bader charges (14 atoms, 240 k-points): 14 s on 4 vCPUs (AMD EPYC)."]}}